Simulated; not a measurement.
{"formula": "Mg2Rh5B2P", "space_group": "P4/mbm", "property": "relaxed structure and formation energy", "method": {"name": "r²SCAN", "program": "dft", "known_error": "On alloys and other crystals with few anions or none in our tests, it missed measured formation enthalpies by 0.05 eV per atom and volumes by 1.5% on average. Its competing phases and elements may have used any of our builds. Put on one zero, their energies agreed within 0.13 meV per atom in nine of ten, but about one magnetic run in fifty ended in another state."}, "notes": ["A learned potential took the relaxation's first steps, and DFT finished it. No distortion of lower symmetry was looked for, except any that an order of spins or orbitals brings, so the crystal may be unstable against one.", "The hull is built from a list of measured and predicted phases of these elements, in the same method. Most of those were relaxed by a learned potential and then loosely by DFT, which in a few left the potential's cell as it was.", "In our tests the cohesive energies of 22 transition metals missed by 0.4 eV per atom on average, and a compound carries its elements' errors in proportion.", "The states at the Fermi level are averaged over about 0.1 eV.", "A label such as Rh1 counts that element's sites, in the structure's order.", "Our list of phases has no other structure of this formula, so none was compared."], "structure": {"cell": {"a": 9.227, "c": 2.903}, "sites": [["Mg", "4g", 0.1735, 0.6735, 0], ["Rh", "2c", 0, 0.5, 0.5], ["Rh", "8j", 0.073, 0.2081, 0.5], ["B", "4g", 0.3738, 0.8738, 0], ["P", "2a", 0, 0, 0]], "relaxed_in": "r²SCAN", "before_relaxation": {"source": "a calculated one from the Alexandria database", "space_group": "P4/mbm", "cell": {"a": 9.303, "c": 2.928}, "sites": [["Mg", "4g", 0.1735, 0.6735, 0], ["Rh", "2c", 0, 0.5, 0.5], ["Rh", "8j", 0.0731, 0.2085, 0.5], ["B", "4g", 0.3741, 0.8741, 0], ["P", "2a", 0, 0, 0]]}}, "values": {"formation_energy_eV_per_atom": -0.668, "energy_above_hull_meV_per_atom": 0, "cohesive_energy_eV_per_atom": 5.31, "band_gap_eV": 0.0, "states_at_fermi_level_per_eV_per_atom": 0.41, "unenhanced_sommerfeld_coefficient_mJ_per_K2_per_mol_of_atoms": 0.98, "density_g_per_cm3": 8.27, "volume_Å3_per_atom": 12.36, "magnetic_order": "none", "dimensions_of_bonding": 3, "is_polar": false, "nearest_neighbours_Å": {"Rh–B": 2.16, "Rh–P": 2.5, "Mg–B": 2.61}, "neighbours": {"Mg": "3 B (1 at 2.61 and 2 at 2.80 Å), 10 Rh (2 at 2.69, 4 at 2.77 and 4 at 2.91 Å) and 2 Mg at 2.90 Å", "Rh1": "4 B at 2.19 Å, 4 Mg at 2.69 Å and 6 Rh (4 at 2.78 and 2 at 2.90 Å)", "Rh2": "2 B at 2.16 Å (84° apart), 2 P at 2.50 Å, 4 Mg (2 at 2.77 and 2 at 2.91 Å) and 6 Rh at 2.78 to 2.90 Å", "B": "6 Rh (4 at 2.16 and 2 at 2.19 Å) and 3 Mg (1 at 2.61 and 2 at 2.80 Å)", "P": "8 Rh at 2.50 Å [PRh₈ cube]"}, "lowest_mixture_of_other_formulas": [{"formula": "Mg5Rh8B4", "space_group": "Cmmm", "share_of_atoms": 0.67, "formation_energy_eV_per_atom": -0.604, "structure_is_by_analogy": true}, {"formula": "Rh2P", "space_group": "Fm-3m", "share_of_atoms": 0.273, "formation_energy_eV_per_atom": -0.844, "structure_is_from": "the Materials Project"}, {"formula": "B6P", "space_group": "R-3m", "share_of_atoms": 0.049, "formation_energy_eV_per_atom": -0.326, "structure_is_from": "the Materials Project"}, {"formula": "Mg4Rh4P3", "space_group": "C2/c", "share_of_atoms": 0.008, "formation_energy_eV_per_atom": -0.817, "structure_is_from": "our own calculations"}], "energy_above_that_mixture_meV_per_atom": -11}, "notes_on_the_results": {"notes": ["The formation energy is relative to hcp Mg, fcc Rh, α-rhombohedral B and black P (measured enthalpies usually start from red P or else from white P, which lies higher).", "The relaxed crystal is itself among the listed phases, one from Alexandria.", "No lower state came from starting with parallel or opposed spins."]}, "run_times": {"relaxation_and_ground_state": ["The learned potential PET-MAD, first guess at the structure, which DFT may not use (20 atoms): 10 s on 4 vCPUs (Intel Xeon).", "r²SCAN single point, 6 runs (20 atoms): from 14 s (144 k-points, light settings) to 31 s (126 k-points, spin-polarised, light settings) on 4 vCPUs (Intel Xeon), summing to 2.5 min.", "r²SCAN single point, 6 runs: from 5 s (20 atoms, 126 k-points, spin-polarised, light settings) to 46 s (40 atoms, 72 k-points, spin-polarised, light settings) on 16 vCPUs, summing to 2.1 min.", "r²SCAN relaxation (20 atoms, 144 k-points, 4 steps): 23 s on 16 vCPUs (Intel Xeon).", "r²SCAN single point with band energies (20 atoms, 162 k-points, bands at 120 k-points): 21 s on 16 vCPUs (Intel Xeon).", "Together these used 56 vCPU-minutes."]}}